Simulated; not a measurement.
{"formula": "Cu2FeSiS4", "space_group": "I-42m", "property": "phonon spectrum", "method": {"name": "harmonic phonons by finite displacements in r²SCAN", "program": "The DFT code for the forces and phonopy 4.13 for the interpolation, with our own scripts for the force constants and sums", "known_error": "In our tests of r²SCAN on magnetic insulators, mostly with a U, the highest optical frequency at Γ, without any longitudinal shift, was typically 1% from the measured one and at worst 35% (17 crystals), and the entropy, which lacks the spins' part, up to 22% too low (4)."}, "notes": ["The force constants are from frozen waves at 6 distinct wavevectors, on a superlattice that is at least 10 Å across.", "Its magnetic state has less symmetry than its space group, as has any distortion that comes with it, which can split modes, and where it makes two kinds of one named point, the softer is listed.", "The LO–TO splitting is from Born charges and ε∞ found by perturbation theory with PBEsol+U, on the crystal as relaxed in PBEsol+U, with a U of 3.5 eV on Fe, so the longitudinal modes and the highest frequency are less sure than the rest.", "The optical frequencies at Γ are without the shift of the longitudinal modes.", "The sums over the modes are given whether or not the crystal survives to each temperature, and leave out anharmonicity, thermal expansion and the spins' part.", "An instability between the calculated wavevectors could be missed, as could a weak one to a uniform strain.", "The Debye temperature is that of a Debye spectrum with the same mean frequency, and can lie far from the usual one, which rests on the sound waves.", "The dispersion's lines are in the reciprocal axes of the conventional cell, and run from Γ up to the wave that doubles the primitive cell. A point with * is interpolated, which is least sure for the lowest branches, and can make a real mode imaginary. At ζ = 0 the longitudinal modes have their shift for that direction. The moments make some equivalent directions unlike. Each line is only one of those, and its indices don't say which.", "Wavevectors q are in the reciprocal axes of the conventional cell.", "The remaining notes are on the crystal's structure and ground state.", "r²SCAN can choose the wrong magnetic order, or give one to a crystal that really has none."], "caution": "The crystal's structure or ground state is in some doubt; see the notes after the results.", "values": {"has_imaginary_modes": false, "highest_frequency_cm-1": 513, "optical_frequencies_at_gamma_cm-1": [91, 91, 92, 119, 119, 126, 191, 218, 218, 286, 286, 294, 301, 301, 305, 327, 332, 372, 482, 482, 493], "highest_longitudinal_frequency_at_gamma_cm-1": 513, "frequencies_at_zone_boundary_cm-1": {"q = (1/2, 1/2, 0)": [65, 76, 80, 80, 82, 92, 107, 110, 154, 201, 221, 222, 260, 282, 290, 293, 307, 321, 324, 331, 373, 487, 490, 504], "q = (1/2, 0, 1/2)": [69, 72, 82, 82, 105, 110, 118, 145, 157, 192, 200, 211, 273, 281, 287, 303, 305, 311, 320, 328, 369, 484, 491, 504], "q = (0, 0, 1)": [72, 72, 80, 92, 92, 108, 108, 114, 128, 190, 227, 227, 280, 280, 295, 297, 297, 300, 325, 325, 367, 488, 488, 513]}, "dispersion_cm-1": {"(ζ, 0, 0)": {"ζ = 0": [0, 0, 0, 91, 91, 92, 119, 119, 126, 191, 218, 221, 286, 287, 294, 301, 305, 310, 327, 332, 372, 482, 493, 505], "ζ = 1/4*": [46, 54, 76, 86, 91, 101, 118, 121, 134, 193, 211, 215, 281, 282, 291, 301, 304, 319, 324, 330, 370, 485, 489, 505], "ζ = 1/2*": [72, 74, 83, 83, 102, 111, 118, 144, 155, 194, 198, 211, 276, 277, 289, 303, 305, 312, 320, 327, 370, 485, 491, 503], "ζ = 3/4*": [71, 77, 80, 91, 100, 110, 112, 128, 139, 193, 218, 221, 275, 278, 292, 297, 301, 308, 320, 326, 369, 487, 494, 503], "ζ = 1": [72, 72, 80, 92, 92, 108, 108, 114, 128, 190, 227, 227, 280, 280, 295, 297, 297, 300, 325, 325, 367, 488, 488, 513]}, "(ζ, ζ, 0)": {"ζ = 0": [0, 0, 0, 91, 91, 92, 119, 119, 126, 191, 218, 221, 286, 287, 294, 301, 305, 310, 327, 332, 372, 482, 493, 505], "ζ = 1/8*": [28, 37, 62, 90, 92, 93, 116, 122, 131, 192, 214, 219, 281, 284, 293, 301, 304, 314, 326, 333, 371, 484, 491, 505], "ζ = 1/4*": [50, 69, 87, 88, 89, 100, 106, 128, 146, 196, 197, 221, 273, 284, 291, 295, 307, 318, 327, 332, 370, 486, 489, 503], "ζ = 3/8*": [62, 80, 82, 84, 87, 95, 107, 115, 153, 199, 210, 221, 264, 285, 288, 291, 314, 316, 327, 330, 372, 489, 489, 502], "ζ = 1/2": [65, 76, 80, 80, 82, 92, 107, 110, 154, 201, 221, 222, 260, 282, 290, 293, 307, 321, 324, 331, 373, 487, 490, 504]}, "(0, 0, ζ)": {"ζ = 0": [0, 0, 0, 91, 91, 92, 119, 119, 126, 192, 218, 218, 286, 286, 294, 301, 301, 305, 327, 337, 372, 482, 482, 513], "ζ = 1/4*": [26, 26, 43, 91, 91, 91, 118, 118, 126, 192, 219, 219, 285, 285, 294, 300, 300, 305, 327, 335, 371, 483, 483, 513], "ζ = 1/2*": [49, 49, 82, 86, 91, 92, 114, 115, 124, 191, 222, 222, 282, 283, 294, 299, 299, 305, 326, 329, 370, 485, 485, 513], "ζ = 3/4*": [65, 66, 82, 91, 92, 108, 110, 110, 124, 190, 225, 226, 280, 281, 294, 298, 298, 302, 325, 326, 368, 487, 487, 513], "ζ = 1": [72, 72, 80, 92, 92, 108, 108, 114, 128, 190, 227, 227, 280, 280, 295, 297, 297, 300, 325, 325, 367, 488, 488, 513]}}, "density_of_states": {"bin_width_cm-1": 40, "percent_of_modes": [0, 10, 20, 7, 4, 8, 6, 20, 8, 4, 0, 0, 12]}, "mean_frequency_cm-1": 240, "mean_frequency_by_element_cm-1": {"Cu": 122, "Fe": 168, "Si": 374, "S": 284}, "debye_temperature_of_the_mean_frequency_K": 461, "widest_gap_cm-1": 107, "branch_groups": [{"branches": 9, "range_cm-1": [0, 158], "kinetic_energy_percent": {"Cu": 55, "Fe": 22, "S": 20}}, {"branches": 3, "range_cm-1": [190, 227], "kinetic_energy_percent": {"S": 47, "Si": 24, "Cu": 19, "Fe": 10}}, {"branches": 8, "range_cm-1": [260, 337], "kinetic_energy_percent": {"S": 84}}, {"branches": 1, "range_cm-1": [367, 375], "kinetic_energy_percent": {"S": 98}}, {"branches": 3, "range_cm-1": [482, 513], "kinetic_energy_percent": {"Si": 61, "S": 38}}], "zero_point_energy_meV_per_atom": 44.7, "vibrational_free_energy_meV_per_atom": {"50 K": 44, "100 K": 41, "200 K": 27, "298 K": 2, "600 K": -112, "1000 K": -321}, "vibrational_entropy_J_per_K_mol_atoms": {"50 K": 2.8, "100 K": 8.6, "200 K": 19.4, "298 K": 27.6, "600 K": 43.8, "1000 K": 56.3}, "isochoric_heat_capacity_J_per_K_mol_atoms": {"50 K": 5.5, "100 K": 11.8, "200 K": 19.0, "298 K": 21.8, "600 K": 24.1, "1000 K": 24.6}, "isochoric_specific_heat_at_298_K_J_per_g_K": 0.514, "mean_on_site_force_constant_N_per_m": {"Cu": 71, "Fe": 119, "Si": 272, "S": 174}, "rms_displacement_along_one_axis_at_298_K_Å": {"Cu": 0.117, "Fe": 0.101, "Si": 0.083, "S": 0.09}, "rms_displacement_along_one_axis_at_0_K_Å": {"Cu": 0.052, "Fe": 0.048, "Si": 0.048, "S": 0.049}, "rms_displacement_by_axis_at_298_K_Å": {"Cu": {"c": 0.117, "perpendicular to c": 0.117}, "Fe": {"c": 0.111, "perpendicular to c": 0.095}, "Si": {"c": 0.084, "perpendicular to c": 0.083}, "S": {"c": 0.09, "perpendicular to c": 0.09}}}, "structure": {"cell": {"a": 5.263, "c": 10.304}, "sites": [["Cu", "4d", 0, 0.5, 0.25], ["Fe", "2a", 0, 0, 0], ["Si", "2b", 0, 0, 0.5], ["S", "8i", 0.2349, 0.2349, 0.378]], "relaxed_in": "r²SCAN", "starting_structure": "a calculated one from the Alexandria database"}, "ground_state": {"method": "r²SCAN", "program": "dft", "energy_above_hull_meV_per_atom": 0, "magnetic_order": "antiferromagnetic"}, "notes_on_the_results": {"notes": ["The zone's boundary is listed only where a wave doubles the cell. The softest mode there has 78% of its kinetic energy on Cu and 22% on S, and moves the atoms mostly perpendicular to c. Cu moves furthest.", "The forces are those of its calculated antiferromagnetic order at 0 K.", "The remaining notes are on the crystal's structure and ground state.", "Without a U, the gap in r²SCAN of a compound with moments on an open d shell can be several times too narrow."]}, "run_times": {"this_property": ["r²SCAN single point, 114 runs (spin-polarised): from 29 s (16 atoms, 192 k-points) to 6.2 min (32 atoms, 96 k-points) on 16 vCPUs, summing to 4.7 h.", "PBEsol+U single point, 4 runs (16 atoms, spin-polarised): from 13 s (24 k-points, light settings) to 25 s (50 k-points) on 4 vCPUs (Intel Xeon), summing to 75 s.", "PBEsol+U single point (16 atoms, 144 k-points, spin-polarised): 14 s on 16 vCPUs (Intel Xeon).", "PBEsol+U search for the lowest filling of the orbitals, 2 runs (16 atoms, spin-polarised, light settings): 22 s (15 k-points) and 27 s (12 k-points) on 4 vCPUs (Intel Xeon).", "PBEsol+U relaxation (16 atoms, 50 k-points, spin-polarised, 5 steps): 30 s on 16 vCPUs (Intel Xeon).", "PBEsol+U single point with band energies, 3 runs (16 atoms, 144 k-points, spin-polarised): from 39 s (bands at 56 k-points) to 43 s (bands at 65 k-points) on 16 vCPUs (Intel Xeon), summing to 2.0 min.", "PBEsol+U DFPT permittivity and Born charges with their ground state (16 atoms, 100 k-points, further k-points of its own for the field's response, spin-polarised): 3.2 min on 16 vCPUs (Intel Xeon).", "phonopy, phonon spectrum and thermal properties from given force constants (8 atoms): 3 s on 4 vCPUs (AMD EPYC).", "phonopy, phonon density of states from given force constants (8 atoms): 3 s on 4 vCPUs (AMD EPYC).", "phonopy, phonon dispersion from given force constants (8 atoms): 2 s on 4 vCPUs (AMD EPYC).", "Together these used 77 vCPU-hours."]}}